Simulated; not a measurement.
{"formula": "Y2RhAuIn4", "space_group": "Amm2", "property": "relaxed structure and formation energy", "method": {"name": "r²SCAN", "program": "our DFT code", "known_error": "On alloys and other crystals with few anions or none in our tests, it missed measured formation enthalpies by 0.05 eV per atom and volumes by 1.5% on average. Its competing phases and elements may have used any of our builds. Put on one zero, their energies agreed within 0.13 meV per atom in nine of ten, but about one magnetic run in fifty ended in another state."}, "notes": ["A learned potential took the relaxation's first steps, and DFT finished it. No distortion of lower symmetry was looked for, except any that an order of spins or orbitals brings, so the crystal may be unstable against one.", "The values with spin–orbit coupling rest on a further run, with no atom moved. All the others leave it out. In our tests on six compounds, our DFT code and VASP differed by 0.01 eV per atom on average in the coupling's effect on the formation energy.", "The hull is built from a list of measured and predicted phases of these elements, in the same method. Most of those were relaxed by a learned potential and then loosely by DFT, which in a few left the potential's cell as it was.", "In our tests the cohesive energies of 22 transition metals missed by 0.4 eV per atom on average, and a compound carries its elements' errors in proportion.", "The states at the Fermi level are averaged over about 0.1 eV.", "A label such as Y1 counts that element's sites, in the structure's order.", "The formation energy is relative to hcp Y (ferromagnetic in r²SCAN, unlike the real metal; the moments lower that metal by about 40 meV per Y atom), fcc Rh, fcc Au and tetragonal In.", "Our list of phases has no other structure of this formula, so none was compared."], "structure": {"cell": {"a": 7.51, "b": 4.47, "c": 10.598}, "sites": [["Y", "2a", 0, 0, 0], ["Y", "2b", 0.5, 0, 0.1476], ["Rh", "2a", 0, 0, 0.2814], ["Au", "2b", 0.5, 0, 0.8602], ["In", "4c", 0.1949, 0, 0.7081], ["In", "4c", 0.2931, 0, 0.4341]], "relaxed_in": "r²SCAN", "before_relaxation": {"source": "a calculated one from the Open Quantum Materials Database", "space_group": "Amm2", "cell": {"a": 7.391, "b": 4.545, "c": 10.649}, "sites": [["Y", "2a", 0, 0, 0], ["Y", "2b", 0.5, 0, 0.1528], ["Rh", "2a", 0, 0, 0.2774], ["Au", "2b", 0.5, 0, 0.8673], ["In", "4c", 0.1968, 0, 0.7077], ["In", "4c", 0.2911, 0, 0.4364]]}}, "values": {"formation_energy_eV_per_atom": -0.7, "energy_above_hull_meV_per_atom": 33, "cohesive_energy_eV_per_atom": 4.04, "band_gap_eV": 0.0, "states_at_fermi_level_per_eV_per_atom": 0.38, "unenhanced_sommerfeld_coefficient_mJ_per_K2_per_mol_of_atoms": 0.89, "density_g_per_cm3": 8.75, "volume_Å3_per_atom": 22.24, "magnetic_order": "none", "formation_energy_with_spin_orbit_eV_per_atom": -0.712, "band_gap_with_spin_orbit_eV": 0.0, "states_at_fermi_level_with_spin_orbit_per_eV_per_atom": 0.38, "dimensions_of_bonding": 3, "is_polar": true, "nearest_neighbours_Å": {"Rh–In": 2.73, "Au–In": 2.8, "Y–Rh": 2.98, "Y–Au": 3.05}, "neighbours": {"Y1": "3 Rh (1 at 2.98 and 2 at 3.22 Å) and 10 In (4 at 3.21, 2 at 3.42 and 4 at 3.46 Å)", "Y2": "3 Au (1 at 3.05 and 2 at 3.17 Å) and 10 In (4 at 3.26, 2 at 3.41 and 4 at 3.54 Å)", "Rh": "6 In (2 at 2.73 and 4 at 2.78 Å) and 3 Y (1 at 2.98 and 2 at 3.22 Å)", "Au": "6 In (2 at 2.80 and 4 at 2.83 Å) and 3 Y (1 at 3.05 and 2 at 3.17 Å)", "In1": "2 Rh at 2.78 Å, 1 Au at 2.80 Å, 4 In (1 at 2.93, 1 at 3.00 and 2 at 3.36 Å) and 5 Y (2 at 3.26, 1 at 3.42 and 2 at 3.46 Å)", "In2": "1 Rh at 2.73 Å, 2 Au at 2.83 Å, 4 In (1 at 3.00, 1 at 3.11 and 2 at 3.36 Å) and 5 Y (2 at 3.21, 1 at 3.41 and 2 at 3.54 Å)"}, "lowest_mixture_of_other_formulas": [{"formula": "Y3RhAu2In3", "space_group": "P-62m", "share_of_atoms": 0.562, "formation_energy_eV_per_atom": -0.881, "structure_is_from": "OQMD"}, {"formula": "YRhIn5", "space_group": "P4/mmm", "share_of_atoms": 0.438, "formation_energy_eV_per_atom": -0.542, "structure_is_from": "the Materials Project"}], "energy_above_that_mixture_meV_per_atom": 33}, "notes_on_the_results": {"notes": ["No lower state came from starting with parallel or opposed spins."]}, "run_times": {"relaxation_and_ground_state": ["The learned potential PET-MAD, first guess at the structure, which DFT may not use (8 atoms): 14 s on 4 vCPUs (AMD EPYC).", "Our DFT code, r²SCAN single point, 7 runs (8 atoms): from 14 s (192 k-points, light settings) to 25 s (192 k-points, spin-polarised, light settings) on 4 vCPUs (AMD EPYC), summing to 2.5 min.", "Our DFT code, r²SCAN single point, 4 runs (16 atoms, 96 k-points, spin-polarised, light settings): 13 to 24 s each on 16 vCPUs (AMD EPYC), summing to 77 s.", "Our DFT code, r²SCAN relaxation, 2 runs (8 atoms): 14 s (240 k-points, 6 steps) and 20 s (540 k-points, 5 steps) on 16 vCPUs (AMD EPYC).", "Our DFT code, r²SCAN single point with band energies (8 atoms, 240 k-points, bands at 244 k-points): 18 s on 16 vCPUs (AMD EPYC).", "Our DFT code, r²SCAN single point with density of states (8 atoms, 108 k-points, 864-point k-mesh for the density of states): 29 s on 4 vCPUs (AMD EPYC).", "Our DFT code, r²SCAN+SOC single point with density of states (8 atoms, 108 k-points, 864-point k-mesh for the density of states): 32 s on 16 vCPUs (AMD EPYC).", "Together these used 56 vCPU-minutes."]}}